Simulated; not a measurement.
{"formula": "BaBr2", "space_group": "Pnma", "property": "an insulator's optical gap, which is its quasiparticle gap less the exciton's binding", "method": {"name": "G₀W₀ with the Bethe–Salpeter equation, starting from the crystal as relaxed in r²SCAN+rVV10", "program": "dft", "as_run": ["Optical gap by G₀W₀ and the Bethe–Salpeter equation, in the DFT code, from r²SCAN's states on its structure from r²SCAN+rVV10. Spin–orbit coupling, phonons and the ions' screening are left out."], "by_quantity": ["optical gap: G₀W₀ and the Bethe–Salpeter equation, for the lowest exciton, which may be dark or indirect"], "in_general": "The lowest singlet exciton's binding energy is taken off G₀W₀'s gap from r²SCAN, which copper can make 1 eV too low. Spin–orbit coupling, phonons and the ions' screening are left out. The result missed 45 measured optical gaps above 3 eV by 0.4 eV on average, against HSE06's 0.8. It was 0.3 eV too high in d⁰ and f⁰ oxides under 5 eV, probably partly because our basis is incomplete, and averaged 0.3 too low above 5 eV. The DFT code calculates the quasiparticle levels and solves the equation. Our own scripts extrapolate both in k-points and basis, subtract the binding from the gap, and use the Wannier–Mott formula for an exciton that is too wide.", "caveats": ["No parameter was fitted to measurement, but r²SCAN is G₀W₀'s usual start here because it came nearest to measured gaps in tests, which may have included this crystal."]}, "notes": ["Optical gap by G₀W₀ and the Bethe–Salpeter equation, in the DFT code, from r²SCAN's states on its structure from r²SCAN+rVV10. Spin–orbit coupling, phonons and the ions' screening are left out."], "values": {"optical_gap_by_G₀W₀_and_the_Bethe–Salpeter_equation_in_eV": 6.27, "energy_of_the_lowest_direct_exciton_by_G₀W₀_and_the_Bethe–Salpeter_equation_in_eV": 6.27, "excess_of_the_least_direct_gap_over_the_band_gap_by_G₀W₀_before_the_exciton_in_eV": 0, "binding_energy_of_the_exciton_that_the_optical_gap_counts_in_eV": 0.5, "band_gap_by_G₀W₀_before_the_exciton_in_eV": 6.77, "is_found_to_have_a_dark_or_weak_lowest_exciton_with_no_bright_line_within_0.4_eV_(counted_as_no_if_its_brightness_isn't_calculated)": false}, "structure": {"cell": {"a": 8.232, "b": 4.932, "c": 9.921}, "sites": [["Ba", "4c", 0.2487, 0.25, 0.1199], ["Br", "4c", 0.0292, 0.25, 0.8294], ["Br", "4c", 0.1438, 0.25, 0.4312]], "relaxed_in": "r²SCAN+rVV10", "starting_structure": "a measured one from the Crystallography Open Database"}, "notes_on_the_results": {"notes": ["Band gap by G₀W₀: 6.77 eV, direct, at Γ. Other k-points, in another valley or along a flat band, lie so near an edge in energy that whether the gap is direct is too close to tell. Taken at face value, the valence band is 0.02 eV lower at a point near k = (0.25, 0.17, 0) than at Γ. Here k is in the reciprocal axes of the conventional cell.", "On r²SCAN's bands, all moved by one shift, the equation binds the lowest singlet exciton by 0.52 eV below the least direct gap, with an electronic permittivity of 3.15 in the random-phase approximation, after numerical corrections to the 0.56 and 0.52 eV that meshes of 45 and 112 k-points give. On G₀W₀'s own levels, by a run on a coarse mesh, that becomes 0.50 eV.", "The lowest singlet is dark, with an oscillator strength under 0.0001 per nm³. It sets the optical gap all the same, since it can still absorb a little, by itself or with a phonon. The first bright line lies about 231 meV above it.", "Optical gap: 6.27 eV, with a numerical error of about 0.08 eV."], "on_the_method": {"uncertainty_of_the_calculation": {"optical gap": "0.08 eV"}}}, "run_times": {"this_calculation": ["G₀W₀@r²SCAN quasiparticle energies with their ground state, 3 runs (12 atoms): from 74 s (2 k-points, 963 bands, 100 eV screening cutoff) to 4.3 min (8 k-points, 963 bands, 100 eV screening cutoff) on 4 vCPUs (AMD EPYC), summing to 7.8 min.", "G₀W₀@r²SCAN quasiparticle energies with their ground state, 2 runs (12 atoms): 3.8 min (2 k-points, 2,027 bands, 165 eV screening cutoff) and 4.6 min (16 k-points, 963 bands, 100 eV screening cutoff) on 16 vCPUs.", "G₀W₀@r²SCAN quasiparticle energies with their ground state (12 atoms, 2 k-points, 3,923 bands, 260 eV screening cutoff): 10 min on 60 vCPUs (AMD EPYC).", "r²SCAN+rVV10 single point with band energies (12 atoms, 24 k-points, bands at 2 k-points): 13 s on 4 vCPUs (AMD EPYC).", "r²SCAN single point, 2 runs (12 atoms): 4 s (24 k-points) and 9 s (108 k-points) on 4 vCPUs (AMD EPYC).", "r²SCAN single point with band energies, 2 runs (12 atoms): 5 s (24 k-points, bands at 54 k-points) and 8 s (108 k-points, bands at 53 k-points) on 16 vCPUs (AMD EPYC).", "r²SCAN single point with band energies, 2 runs (12 atoms): 7 s (24 k-points, bands at 14 k-points) and 10 s (108 k-points, bands at 12 k-points) on 4 vCPUs (AMD EPYC).", "r²SCAN DFPT permittivity and Born charges with their ground state (12 atoms, 45 k-points, 96-point k-mesh for the field's response in a reduced basis, 240-point k-mesh for the sum of the electric susceptibility): 3.1 min on 16 vCPUs (AMD EPYC).", "BSE@r²SCAN singlet and triplet excitons with their ground state and RPA screening, 5 runs (12 atoms): from 24 s (16 k-points, 20 valence and 10 conduction bands, 323 empty bands in the screening, 50 eV screening cutoff) to 5.0 min (112 k-points, 20 valence and 10 conduction bands, 323 empty bands in the screening, 50 eV screening cutoff) on 16 vCPUs, summing to 9.8 min.", "BSE@G₀W₀@r²SCAN singlet exciton with its quasiparticle energies and ground state (12 atoms, 45 k-points, 20 valence and 10 conduction bands, 915 empty bands in the screening, 100 eV screening cutoff): 31 min on 16 vCPUs (Intel Xeon).", "Together these used 25 vCPU-hours."]}}